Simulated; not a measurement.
{"formula": "Fe3N2", "space_group": "Pbcm", "property": "magnetic ground state among collinear orders", "method": {"name": "r²SCAN", "program": "dft", "known_error": "On metals of V to Ni other than oxides and halides in our tests, it told rightly whether a magnet has a net moment or is an antiferromagnet in 82 of 96, made strong magnets' net moments 14% too large on average, and gave moments to 13 of 22 that have no magnetic order. Its competing phases and elements may have used one too. Put on one zero, their energies agreed within 0.13 meV per atom in nine of ten, but about one magnetic run in fifty ended in another state."}, "notes": ["The moments are spins alone, and a site's is that within a sphere whose radius is about 0.4 of its atom's shortest bond.", "A label such as Fe2 counts that element's sites, in the structure's order.", "Plain r²SCAN's moments in the antiferromagnetic metals that we tested were about right where the measured ones are large, but 1 to 2 μB too high where those are about 2 μB or less. Plain r²SCAN also gives moments, small or large, to many metals that have no magnetic order."], "caution": "Some of these results are doubtful; see the notes after them.", "structure": {"cell": {"a": 3.086, "b": 5.709, "c": 12.033}, "sites": [["Fe", "4d", 0.2466, 0.0789, 0.25], ["Fe", "8e", 0.2198, 0.1035, 0.5809], ["N", "4c", 0.745, 0.25, 0], ["N", "4d", 0.2666, 0.4069, 0.25]], "relaxed_in": "r²SCAN", "starting_structure": "a calculated one from the Open Quantum Materials Database"}, "values": {"magnetic_order": "antiferromagnetic", "kind_of_order_is_decided_in_this_method": true, "net_moment_μB_per_formula_unit": 0.0, "site_moments_μB": {"Fe2": [2.94, -2.94], "Fe1": [2.61, -2.61], "N2": [0.08, -0.08]}, "list_of_orders": [{"order": "the ground state's order (spins opposed in all of the Fe2–Fe2 pairs at 2.57 Å, all at 2.65 Å, none of the Fe1–Fe2 pairs at 2.70 Å, all at 2.82 Å, none of the Fe2–Fe2 pairs at 4.01 Å, none at 4.07 Å and all at 4.48 Å)", "energy_meV_per_magnetic_atom": -230}, {"order": "spins opposed in all of the Fe2–Fe2 pairs at 2.57 Å, half at 2.65 Å, 1/4 of the Fe1–Fe2 pairs at 2.70 Å, 3/4 at 2.82 Å, none of the Fe2–Fe2 pairs at 4.01 Å, half at 4.07 Å and all at 4.48 Å", "energy_meV_per_magnetic_atom": -183}, {"order": "spins opposed in none of the Fe2–Fe2 pairs at 2.57 Å, none at 2.65 Å, none of the Fe1–Fe2 pairs at 2.70 Å, all at 2.82 Å, all of the Fe2–Fe2 pairs at 4.01 Å, none at 4.07 Å and none at 4.48 Å", "energy_meV_per_magnetic_atom": -148}, {"order": "spins opposed in all of the Fe2–Fe2 pairs at 2.57 Å, all at 2.65 Å, half of the Fe1–Fe2 pairs at 2.70 Å, half at 2.82 Å, all of the Fe2–Fe2 pairs at 4.01 Å, all at 4.07 Å and all at 4.48 Å", "energy_meV_per_magnetic_atom": -74}, {"order": "parallel spins", "energy_meV_per_magnetic_atom": 0}]}, "ground_state": {"method": "r²SCAN", "program": "dft", "energy_above_hull_meV_per_atom": 155}, "notes_on_the_results": {"notes": ["By their coarse meshes of k-points, the list's energies can be several meV off.", "The crystal's relaxation began in space group Pnma with 20 atoms in the primitive cell, and didn't keep that symmetry.", "Spins are opposed in all of the Fe2–Fe2 pairs at 2.57 Å and in all at 2.65 Å. The pairs that N bridges at over 140° are Fe–N–Fe at 4.01 Å (177°) and 4.07 Å (171°), all parallel; and Fe–N–Fe at 4.48 Å (174°), all opposed.", "This is the lowest state found from 71 collinear starts. The list's distances and energies, per Fe, are from rougher runs with fewer k-points, on one structure close to the final one. With the two compared states relaxed and with the full k-points, this state lies 154 meV per Fe below parallel spins. With the full k-points, and relaxed, the order that promised the most (at −140 in the rougher runs) lies 21 meV per Fe above this state. In the list, the lowest state with parallel spins has a net 10.1 μB per formula unit, and the compared run has 8.4. The list leaves out further states, from −143 up."]}}